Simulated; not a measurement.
{"formula": "Na2PbF6", "space_group": "P-31m", "property": "electric field gradients and quadrupole couplings", "method": {"name": "r²SCAN", "program": "dft", "known_error": "In our tests on 74 crystals, 83 quadrupole couplings of various elements lay typically 10% from the measured ones, and within 25% four times in five, though small ones can be far off."}, "notes": ["The gradients are for atoms at rest. Vzz is the tensor's principal value of largest size. A coupling is the size of eQVzz/h, for the isotope's tabulated quadrupole moment Q (Stone, IAEA, INDC(NDS)-0833, 2021).", "Spin–orbit coupling is left out, which can move the gradients at and beside Pb. In our tests it moved some heavy elements' by next to nothing, and Bi's in Bi₂Se₃ by over half.", "We haven't compared a gradient at Pb with measurement, so the known error doesn't cover it.", "The remaining notes are on the crystal's structure and ground state.", "The gap of a halide in r²SCAN is typically 25 to 35% too narrow, by our tests."], "values": {"sites": {"Na": {"Vzz_1e21_V_per_m2": -0.025, "asymmetry": 0.0, "Vzz_axis": "along c", "isotope": "23Na", "quadrupole_coupling_size_MHz": 0.062, "highest_NQR_line_MHz": 0.031}, "Pb": {"Vzz_1e21_V_per_m2": 0.66, "asymmetry": 0.0}, "F": {"Vzz_1e21_V_per_m2": 13.9, "asymmetry": 0.13}}}, "structure": {"cell": {"a": 5.526, "c": 4.836}, "sites": [["Na", "2c", "1/3", "2/3", 0], ["Pb", "1b", 0, 0, 0.5], ["F", "6k", 0.3089, 0, 0.2543]], "relaxed_in": "r²SCAN", "starting_structure": "a calculated one, made by putting other elements into a structure from the Materials Project or the Crystallography Open Database and relaxing it with the learned potential PET-OMat"}, "ground_state": {"method": "r²SCAN", "program": "dft", "energy_above_hull_meV_per_atom": 0, "magnetic_order": "none"}, "run_times": {"this_property": ["r²SCAN single point with electric field gradients (9 atoms, 324 k-points): 6 s on 4 vCPUs (AMD EPYC)."]}}